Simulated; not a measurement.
{"formula": "Tl2Pb2Ge2O7", "space_group": "P-3m1", "property": "electric field gradients and quadrupole couplings", "method": {"name": "r²SCAN", "program": "dft", "known_error": "In our tests on 74 crystals, 83 quadrupole couplings of various elements lay typically 10% from the measured ones, and within 25% four times in five, though small ones can be far off."}, "notes": ["The gradients are for atoms at rest. Vzz is the tensor's principal value of largest size. A coupling is the size of eQVzz/h, for the isotope's tabulated quadrupole moment Q (Stone, IAEA, INDC(NDS)-0833, 2021). A site's number counts its element's sites in the structure's order.", "Spin–orbit coupling is left out, which can move the gradients at and beside Tl and Pb. In our tests it moved some heavy elements' by next to nothing, and Bi's in Bi₂Se₃ by over half.", "We haven't compared a gradient at Tl and Pb with measurement, so the known error doesn't cover it.", "The remaining notes are on the crystal's structure and ground state.", "The gap in r²SCAN is typically 20 to 30% too narrow, by our tests."], "structure": {"cell": {"a": 5.865, "c": 7.96}, "sites": [["Tl", "2d", "1/3", "2/3", 0.4165], ["Pb", "2d", "1/3", "2/3", 0.8827], ["Ge", "2c", 0, 0, 0.2235], ["O", "1a", 0, 0, 0], ["O", "6i", 0.1638, 0.8362, 0.71]], "relaxed_in": "r²SCAN", "starting_structure": "a calculated one, made by putting other elements into a structure from the Materials Project or the Crystallography Open Database and relaxing it with the learned potential PET-OMat"}, "values": {"sites": {"Tl": {"Vzz_1e21_V_per_m2": 1.51, "asymmetry": 0.0}, "Pb": {"Vzz_1e21_V_per_m2": -36.2, "asymmetry": 0.0}, "Ge": {"Vzz_1e21_V_per_m2": 8.99, "asymmetry": 0.0, "isotope": "73Ge", "quadrupole_coupling_size_MHz": 42.6, "highest_NQR_line_MHz": 7.1}, "O1": {"Vzz_1e21_V_per_m2": 13.2, "asymmetry": 0.0, "Vzz_axis": "along c (towards a neighbouring Ge)", "isotope": "17O", "quadrupole_coupling_size_MHz": 8.16, "highest_NQR_line_MHz": 2.45}, "O2": {"Vzz_1e21_V_per_m2": 8.81, "asymmetry": 0.56, "Vzz_axis": "at 13° to its shortest bond (to Ge)", "isotope": "17O", "quadrupole_coupling_size_MHz": 5.45, "highest_NQR_line_MHz": 1.55}}}, "ground_state": {"method": "r²SCAN", "program": "dft", "energy_above_hull_meV_per_atom": 17, "magnetic_order": "none"}, "notes_on_the_results": {"notes": ["By Löwdin's projections, O1's p orbital along the axis of Vzz holds 1.50 electrons, and the two across it 1.83 each on average; O2's p orbital along the axis of Vzz holds 1.52 electrons, and the two across it 1.75 each on average. These counts move charge from anions to cations, so they compare only between sites with like neighbours, and to about 0.03 electron. In our tests such counts followed large changes of a gradient, but not always those of about 10%.", "The remaining notes are on the crystal's structure and ground state.", "The crystal's relaxation began in space group P-3 with 13 atoms in the primitive cell, and ended within 0.03 Å of the higher symmetry of space group P-3m1."]}, "run_times": {"this_property": ["r²SCAN single point with electric field gradients (13 atoms, 192 k-points): 25 s on 4 vCPUs (Intel Xeon).", "r²SCAN single point (13 atoms, 192 k-points): 36 s on 4 vCPUs (Intel Xeon).", "Together these used 4.1 vCPU-minutes."]}}